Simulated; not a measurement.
{"formula": "C14H14Sn", "space_group": "P-1", "property": "relaxed structure and formation energy", "method": {"name": "r²SCAN+rVV10", "program": "dft", "known_error": "On molecular and organic crystals with hydrogen in our tests, none with a Hubbard U, it put 14 formation energies 0.1 eV per atom below their measured enthalpies, and made volumes 5% too small, on average. Its competing phases and elements may have used any of our builds. Put on one zero, their energies agreed within 0.13 meV per atom in nine of ten, but about one magnetic run in fifty ended in another state."}, "notes": ["The values with spin–orbit coupling rest on a further run, with no atom moved. All the others leave it out.", "The hull is built from a list of measured and predicted phases of these elements, in the same method. Most of those were relaxed by a learned potential and then loosely by DFT, which in a few left the potential's cell as it was.", "The formation energy leaves out zero-point energy, which matters with so much hydrogen.", "The cohesive energy is relative to free atoms, and not to free molecules.", "An organic compound can lie far above the hull and still keep, since its bonds change only over high barriers.", "The groups are judged by their atoms' distances, and leave out bonds to metals.", "A label such as C1 counts that element's sites, in the structure's order.", "Our list of phases has no other structure of this formula, so none was compared.", "In a crystal of molecules, the gap in r²SCAN+rVV10 was typically 35 to 45% narrower than by G₀W₀ in our tests."], "values": {"formation_energy_eV_per_atom": 0.021, "energy_above_hull_meV_per_atom": 177, "cohesive_energy_eV_per_atom": 4.95, "band_gap_eV": 2.83, "gap_is_direct": false, "least_direct_gap_eV": 2.94, "density_g_per_cm3": 1.85, "volume_Å3_per_atom": 9.29, "magnetic_order": "none", "formation_energy_with_spin_orbit_eV_per_atom": 0.021, "band_gap_with_spin_orbit_eV": 2.83, "least_direct_gap_with_spin_orbit_eV": 2.94, "covalent_groups_of_non_metals_per_formula_unit": {"C12H8": 1, "CH3": 2}, "dimensions_of_bonding": 0, "is_polar": false, "nearest_neighbours_Å": {"C–H": 1.08, "C–C": 1.37, "Sn–C": 2.15}, "neighbours": {"Sn": "4 C (1 at 2.15 and 3 at 2.16 Å) [SnC₄ tetrahedron, angles 102 to 133°]", "C1 and C8": "2 H at 1.09 to 1.10 Å (107° apart) and 2 C at 1.51 to 1.56 Å (C–C–C 105°)", "C2, C3, C4 and C9": "3 C at 1.37 to 1.51 Å", "C5 and C14": "3 H at 1.09 Å and 1 Sn at 2.15 to 2.16 Å", "C6 and C7": "2 C at 1.39 to 1.43 Å (119° apart) and 1 Sn at 2.16 Å", "C10, C11, C12 and C13": "1 H at 1.08 to 1.09 Å and 2 C at 1.37 to 1.41 Å (C–C–C 118 to 124°)", "H1, H2, H3, H4, H5, H6, H7, H8, H9, H10, H11, H12, H13 and H14": "1 C at 1.08 to 1.10 Å"}, "shortest_distances_of_other_pairs_Å": {"Sn–Sn": 3.6}, "lowest_mixture_of_other_formulas": [{"formula": "CH4", "space_group": "I-43m", "share_of_atoms": 0.603, "formation_energy_eV_per_atom": -0.258, "structure_is_from": "the Materials Project"}, {"formula": "C", "share_of_atoms": 0.362}, {"formula": "Sn", "share_of_atoms": 0.035}], "energy_above_that_mixture_meV_per_atom": 177}, "structure": {"cell": {"a": 7.296, "b": 7.887, "c": 10.47, "alpha": 107.7, "beta": 109.09, "gamma": 90.03}, "sites": [["Sn", "2i", 0.1612, 0.1985, 0.0463], ["C", "2i", 0.0084, 0.315, 0.6344], ["C", "2i", 0.0444, 0.8834, 0.7512], ["C", "2i", 0.0654, 0.8249, 0.6151], ["C", "2i", 0.0796, 0.2833, 0.5102], ["C", "2i", 0.1098, 0.707, 0.0518], ["C", "2i", 0.1329, 0.1814, 0.2411], ["C", "2i", 0.2015, 0.0025, 0.8643], ["C", "2i", 0.1994, 0.7898, 0.4311], ["C", "2i", 0.2314, 0.8721, 0.5878], ["C", "2i", 0.2524, 0.3378, 0.5015], ["C", "2i", 0.2743, 0.2877, 0.366], ["C", "2i", 0.3657, 0.0451, 0.8357], ["C", "2i", 0.3847, 0.9807, 0.6994], ["C", "2i", 0.4139, 0.3906, 0.1216], ["H", "2i", -0.0048, 0.5418, 0.3158], ["H", "2i", 0.1059, 0.2659, 0.7165], ["H", "2i", 0.0889, 0.6266, 0.115], ["H", "2i", 0.166, 0.6274, 0.9705], ["H", "2i", 0.2153, 0.8228, 0.1218], ["H", "2i", 0.2091, 0.8933, 0.3831], ["H", "2i", 0.3108, 0.7015, 0.4138], ["H", "2i", 0.3693, 0.4202, 0.595], ["H", "2i", 0.3974, 0.5137, 0.1979], ["H", "2i", 0.4098, 0.3371, 0.3609], ["H", "2i", 0.4281, 0.4223, 0.0309], ["H", "2i", 0.4857, 0.1365, 0.9207], ["H", "2i", 0.455, 0.6656, 0.8291], ["H", "2i", 0.516, 0.0217, 0.6844]], "relaxed_in": "r²SCAN+rVV10", "before_relaxation": {"source": "a measured one from the Crystallography Open Database", "space_group": "P-1", "cell": {"a": 7.419, "b": 8.172, "c": 10.625, "alpha": 108.78, "beta": 108, "gamma": 90.7}, "sites": [["Sn", "2i", 0.1574, 0.2001, 0.0483], ["C", "2i", 0, 0.3082, 0.6289], ["C", "2i", 0.0444, 0.8893, 0.7535], ["C", "2i", 0.066, 0.8314, 0.619], ["C", "2i", 0.0749, 0.2754, 0.5066], ["C", "2i", 0.1073, 0.7112, 0.0394], ["C", "2i", 0.1305, 0.1778, 0.2392], ["C", "2i", 0.1973, 0.0082, 0.8668], ["C", "2i", 0.2036, 0.7951, 0.4361], ["C", "2i", 0.2348, 0.8769, 0.5933], ["C", "2i", 0.2438, 0.3294, 0.4972], ["C", "2i", 0.2688, 0.2807, 0.3643], ["C", "2i", 0.3621, 0.048, 0.8391], ["C", "2i", 0.382, 0.9825, 0.7032], ["C", "2i", 0.401, 0.3929, 0.1217], ["H", "2i", 0.0056, 0.5659, 0.3277], ["H", "2i", 0.0828, 0.2657, 0.7017], ["H", "2i", 0.0924, 0.6518, 0.103], ["H", "2i", 0.1438, 0.6301, 0.9634], ["H", "2i", 0.2068, 0.8111, 0.0921], ["H", "2i", 0.2114, 0.8861, 0.3944], ["H", "2i", 0.3005, 0.7161, 0.4198], ["H", "2i", 0.3434, 0.3989, 0.5794], ["H", "2i", 0.3808, 0.4998, 0.1886], ["H", "2i", 0.3868, 0.3204, 0.3597], ["H", "2i", 0.4177, 0.418, 0.0415], ["H", "2i", 0.466, 0.1226, 0.9149], ["H", "2i", 0.4845, 0.6512, 0.8316], ["H", "2i", 0.4971, 0.0124, 0.6897]]}}, "measured": ["Measured at 125 K: a = 7.419 Å, b = 8.172 Å, c = 10.625 Å, α = 108.78°, β = 108.00° and γ = 90.70° (Chalmers et al., Inorganic chemistry, 2014; COD 4340600). The relaxed volume is 6.3% smaller. In the measured cell, the relaxed fractional coordinates put every atom but H within 0.15 Å of its measured place, and every H within 0.29 Å. A measured place of H is often rough, above all where it was found with X-rays, which hardly see H and put it too near the atom that it is bonded to."], "notes_on_the_results": {"notes": ["DFT reaches this structure both by itself and after a learned potential has taken the relaxation's first steps. No distortion of lower symmetry was looked for, except any that an order of spins or orbitals brings, so the crystal may be unstable against one.", "Its volume ends 6% smaller than in the measured structure from which it began. The calculation leaves out thermal and zero-point expansion.", "The strongest bonds, judged by their lengths, form separate Sn₂C₂₈H₂₈ groups, and the shortest contact between those is H–H at 1.99 Å. Between atoms other than H it is C–C at 3.33 Å.", "The formation energy is relative to grey Sn, graphite and H₂ molecules.", "No moments survive from a start with parallel spins.", "The band gap is indirect, from the zone-boundary point k = (0, 0.5, −0.5) to the zone-boundary point k = (0.5, 0, −0.5). The least direct gap lies at the zone-boundary point k = (0, 0.5, −0.5). Here k is in the reciprocal axes of the conventional cell."]}, "run_times": {"relaxation_and_ground_state": ["The learned potential PET-MAD, first guess at the structure, which DFT may not use (58 atoms): 38 s on 4 vCPUs (AMD EPYC).", "r²SCAN+rVV10 single point, 3 runs (58 atoms): from 6 s (12 k-points) to 16 s (18 k-points, spin-polarised) on 16 vCPUs (AMD EPYC), summing to 34 s.", "r²SCAN+rVV10 relaxation, 5 runs (58 atoms): from 9 s (24 k-points, 2 steps) to 47 s (84 k-points, 2 steps) on 16 vCPUs, summing to 2.0 min.", "r²SCAN+rVV10 single point with band energies, 3 runs (58 atoms, 24 k-points): from 8 s (bands at 15 k-points) to 49 s (bands at 108 k-points) on 16 vCPUs, summing to 73 s.", "r²SCAN+rVV10+SOC single point with band energies (58 atoms, 12 k-points, bands at 14 k-points): 17 s on 16 vCPUs (AMD EPYC).", "Together these used 68 vCPU-minutes."]}}